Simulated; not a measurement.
{"formula": "LaPdBi", "space_group": "P6_3/mmc", "property": "plasma frequency and Fermi velocity", "method": {"name": "r²SCAN+rVV10", "program": "The DFT code and BoltzTraP2 26.3.1", "known_error": "In our tests on 28 metals, its plasma frequencies missed the measured ones by 13% in the median and were mostly too high, most of all in the magnets Fe and FeSn, at 1.7 and 2.6 times the measured."}, "notes": ["BoltzTraP2 interpolated the bands from 308 irreducible k-points. The sums over the Fermi surface are at 300 K, without spin–orbit coupling. The plasma frequency is Drude's, unscreened. All electrons are taken to have one mean free path λ, which isn't calculated. Correlations that make electrons heavier are left out."], "caution": "Some of these results are doubtful; see the notes after them.", "structure": {"cell": {"a": 4.723, "c": 8.166}, "sites": [["La", "2a", 0, 0, 0], ["Pd", "2c", "1/3", "2/3", 0.25], ["Bi", "2d", "1/3", "2/3", 0.75]], "relaxed_in": "r²SCAN+rVV10", "starting_structure": "a calculated one from the Open Quantum Materials Database"}, "values": {"plasma_frequency_eV": 0.99, "rms_fermi_velocity_1e5_m_per_s": 2.9, "resistivity_times_mean_free_path_1e-16_ohm_m2": 181, "lowest_plasma_frequency_eV": 0.6, "highest_plasma_frequency_eV": 1.13, "resistivity_times_mean_free_path_along_best_axis_1e-16_ohm_m2": 144, "resistivity_times_mean_free_path_along_worst_axis_1e-16_ohm_m2": 368}, "ground_state": {"method": "r²SCAN+rVV10", "program": "dft", "energy_above_hull_meV_per_atom": 63, "magnetic_order": "none"}, "notes_on_the_results": {"notes": ["The plasma frequency is 1.13 eV in the ab plane and 0.60 along c, with a root mean square of 0.99. On their own k-mesh, these sums have 0.12 states per eV and atom at the Fermi level.", "The resistivity times λ is 144 × 10⁻¹⁶ Ω m² in the ab plane and 368 along c, with a harmonic mean of 181.", "In this method it has few carriers, whose number rests on a slight overlap of the bands, so these figures are only rough.", "The remaining notes are on the crystal's structure and ground state.", "The crystal lies 63 meV per atom above another structure of this formula, one from the Materials Project in space group F-43m.", "Spin–orbit coupling takes the ground state's density of states at the Fermi level from 0.12 to 0.15 per eV per atom."]}, "run_times": {"this_property": ["r²SCAN+rVV10 single point with band energies, 2 runs (6 atoms, 405 k-points): 17 s (bands at 120 k-points) and 24 s (bands at 56 k-points) on 4 vCPUs (Intel Xeon).", "r²SCAN+rVV10 single point with band energies, 3 runs (6 atoms, 405 k-points): from 10 s (bands at 308 k-points) to 14 s (bands at 320 k-points) on 16 vCPUs (Intel Xeon), summing to 35 s.", "BoltzTraP2, band interpolation and Boltzmann transport, 3 runs (6 atoms, 6 bands): from 3 s (56 irreducible k-points) to 4 s (308 irreducible k-points) on 4 vCPUs (AMD EPYC), summing to 10 s.", "Together these used 13 vCPU-minutes."]}}